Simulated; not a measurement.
{"formula": "CsOH", "space_group": "Pnma", "property": "point defect", "of": {"defect": "O vacancy"}, "method": {"name": "DD-RSH-CAM supercell at one k-point, with the atoms held where r²SCAN left them after a search in PBEsol, and corrected for its size", "program": "VASP 6.6.1, with our DFT code for the band gap and the permittivities, and pydefect 0.10.1 for the correction", "known_error": "Seven anion vacancies' levels were 0.2 eV from measured ones on average."}, "notes": ["Charges from +2 to 0 were calculated, in a supercell of 60 atoms whose images lie 9.8 Å apart. There, at one mean-value k-point, away from Γ, VASP relaxed five defect structures with PBEsol, and then, with r²SCAN, the best at each charge that the defect held. A relaxation stops, often at its first step in the second functional, once it is predicted to gain under 4 meV more in the first or 8 meV in the second, and that gain is counted. One that runs out of steps may have up to 50 meV left. The size correction (after Kumagai and Oba) uses a static permittivity of 10.5 to 12.3 by axis.", "Only the nearest neighbours are listed, so longer bonds may be left out.", "In our tests on nine oxides of Zn, Cd or main-group metals, DD-RSH-CAM's gap was always wider than the measured one, by 0.7 eV on average. So this gap may be too wide, and levels may lie nearer one edge or both than is given.", "The remaining notes are on the crystal's structure and ground state.", "The gap in r²SCAN is typically 20 to 30% too narrow, by our tests."], "caution": "Some of these results are doubtful; see the notes after them.", "values": {"host_band_gap_eV": 7.77, "stable_charges": [2, 0], "further_charges_may_be_stable": true, "transition_levels": [{"charges": "+2/0", "above_valence_band_eV": 4.69, "below_conduction_band_eV": 3.08}]}, "structure": {"cell": {"a": 4.502, "b": 4.332, "c": 11.414}, "sites": [["Cs", "4c", 0.2466, 0.25, 0.1117], ["O", "4c", 0.222, 0.25, 0.844], ["H", "4c", 0.377, 0.25, 0.7849]], "relaxed_in": "r²SCAN", "starting_structure": "a calculated one from the Materials Cloud three-dimensional crystals database, as copied in the data set Massive Atomic Diversity"}, "ground_state": {"method": "r²SCAN", "program": "our DFT code", "energy_above_hull_meV_per_atom": 0, "magnetic_order": "none"}, "notes_on_the_results": {"notes": ["VASP then ran DD-RSH-CAM on three of the defect's structures and on the perfect cell, with the atoms held. Those are the states that were stable in r²SCAN or might become so, and the hybrid hasn't tested any other charge. The valence-band top is the perfect cell's highest level, moved by r²SCAN's step from its k-point to the true top, and the gap of 7.8 eV is DD-RSH-CAM's by our DFT code. DD-RSH-CAM's share of exact exchange falls from 100% at short range to 36% at long range, which is the inverse of the crystal's electronic permittivity, and is half way between at 0.4 Å.", "As the Fermi level rises through the gap, the defect's charge goes from +2 to 0. (+2/0) lies 4.69 eV above the valence-band top and 3.08 eV below the conduction-band bottom. It takes more than one electron at once (negative U), and there the charge +1 lies 0.35 eV higher. No negative state was found to be stable in the gap.", "Counting from the valence-band top, the study from r²SCAN's energies, in HSE06's gap of 5.4 eV, has (+2/0) at 2.89 eV. That puts (+2/0) 2.54 eV below HSE06's conduction-band bottom.", "At a charge of +2, one H atom nearby moves 1.3 Å away from the site, and then has 1 O at 0.96 Å, while one other H atom moves 1.0 Å away from the site. At a charge of 0, one H atom nearby moves 1.1 Å, into the empty site, and then has 1 H at 2.02 Å.", "At a charge of +1, DD-RSH-CAM leaves a force of 2.5 eV/Å, net of any in the perfect cell, on an atom of a localised state that misses being stable by 0.35 eV, so that state might gain up to some tenths of an eV by relaxing.", "No run was made at a negative charge, since the search stops where PBEsol shows no level of the defect's own for more electrons, so such a state isn't ruled out."]}, "run_times": {"this_property": ["Our DFT code, r²SCAN DFPT permittivity and Born charges with their ground state (12 atoms, 48 k-points, further k-points of its own for the field's response): 9 s on 16 vCPUs (AMD EPYC).", "Our DFT code, RPA@r²SCAN dielectric matrix at one q-point with its ground state (12 atoms, 4 k-points, 929 empty bands, 150 eV screening cutoff): 31 s on 16 vCPUs (Intel Xeon).", "Our DFT code, DD-RSH-CAM single point (12 atoms, 24 k-points): 41 s on 16 vCPUs (Intel Xeon).", "Our DFT code, DD-RSH-CAM's screened stand-in single point with band energies (12 atoms, 24 k-points, bands at 1 k-point): 21 s on 16 vCPUs (AMD EPYC).", "Our DFT code, r²SCAN single point (12 atoms, 48 k-points): 8 s on 4 vCPUs (Intel Xeon).", "Our DFT code, HSE06 single point with band energies (12 atoms, 24 k-points, bands at 1 k-point): 27 s on 16 vCPUs (AMD EPYC).", "Our DFT code, r²SCAN single point with band energies (12 atoms, 96 k-points, bands at 4 k-points): 14 s on 4 vCPUs (Intel Xeon).", "Our DFT code, r²SCAN DFPT Γ-point phonons, permittivity and Born charges with their ground state (12 atoms, 48 k-points, further k-points of its own for the field's response): 19 s on 16 vCPUs (AMD EPYC).", "pydefect, finite-size charge corrections, 8 runs: 2 to 3 s each on 4 vCPUs, summing to 20 s.", "Its runs, timed or not, include those on the perfect crystal, and the semilocal search for the defect's structures."]}}